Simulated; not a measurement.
{"formula": "Ba2Ag2In3", "space_group": "C2/m", "property": "Bader charges", "method": {"name": "r²SCAN, with Bader's analysis of the density", "program": "our DFT code", "known_error": "In our tests on over 100 crystals, our DFT code's and VASP's mean charges of an element differed by 0.01 e in the median, and by about 0.3 e at most, in perchlorates, where our DFT code's match a calculation with all the electrons."}, "notes": ["A Bader charge is not an oxidation state: in a salt it's usually smaller, and in an alloy it also counts how the atoms share the space.", "Our own script averages the atoms' charges, and gives any maximum of the density on a bond between two like atoms of a non-metal or metalloid to those atoms.", "Electrons between the atoms, as in an electride, count as an atom's unless the density has a maximum there."], "values": {"mean_charges_e": {"Ba": 1.16, "Ag": -0.66, "In": -0.33}, "mean_basin_volumes_Å3": {"Ba": 30.7, "Ag": 26.6, "In": 30.9}}, "structure": {"cell": {"a": 12.328, "b": 4.695, "c": 8.444, "beta": 122.01}, "sites": [["Ba", "4i", 0.3702, 0, 0.238], ["Ag", "4i", 0.3671, 0, 0.804], ["In", "2a", 0, 0, 0], ["In", "4i", 0.1467, 0, 0.4375]], "relaxed_in": "r²SCAN", "starting_structure": "a calculated one from the Alexandria database"}, "ground_state": {"method": "r²SCAN", "program": "our DFT code", "energy_above_hull_meV_per_atom": 91, "magnetic_order": "none"}, "run_times": {"this_property": ["Our DFT code, r²SCAN single point with Bader charges (7 atoms, 450 k-points): 9 s on 16 vCPUs (AMD EPYC)."]}}